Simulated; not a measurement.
{"formula": "SrCa6Ni2", "space_group": "Immm", "property": "relaxed structure and formation energy", "method": {"name": "r²SCAN", "program": "dft", "known_error": "On alloys and other crystals with few anions or none in our tests, it missed measured formation enthalpies by 0.05 eV per atom and volumes by 1.5% on average. Its competing phases and elements may have used any of our builds. Put on one zero, their energies agreed within 0.13 meV per atom in nine of ten, but about one magnetic run in fifty ended in another state."}, "notes": ["A learned potential took the relaxation's first steps, and DFT finished it. No distortion of lower symmetry was looked for, except any that an order of spins or orbitals brings, so the crystal may be unstable against one.", "The hull is built from a list of measured and predicted phases of these elements, in the same method. Most of those were relaxed by a learned potential and then loosely by DFT, which in a few left the potential's cell as it was.", "In our tests the cohesive energies of 22 transition metals missed by 0.4 eV per atom on average, and a compound carries its elements' errors in proportion.", "The states at the Fermi level are averaged over about 0.1 eV.", "A label such as Sr1 counts that element's sites, in the structure's order.", "Our list of phases has no other structure of this formula, so none was compared."], "structure": {"cell": {"a": 10.462, "b": 10.546, "c": 10.962}, "sites": [["Sr", "2a", 0, 0, 0], ["Sr", "2d", 0.5, 0, 0.5], ["Ca", "8l", 0, 0.221, 0.2437], ["Ca", "8m", 0.3089, 0, 0.178], ["Ca", "8n", 0.3125, 0.3181, 0], ["Ni", "4h", 0, 0.391, 0.5], ["Ni", "4i", 0, 0, 0.3944]], "relaxed_in": "r²SCAN", "before_relaxation": {"source": "a calculated one from the Alexandria database", "space_group": "Immm", "cell": {"a": 10.376, "b": 10.672, "c": 10.773}, "sites": [["Sr", "2a", 0, 0, 0], ["Sr", "2d", 0.5, 0, 0.5], ["Ca", "8l", 0, 0.2264, 0.2398], ["Ca", "8m", 0.3064, 0, 0.1798], ["Ca", "8n", 0.3112, 0.3185, 0], ["Ni", "4h", 0, 0.3887, 0.5], ["Ni", "4i", 0, 0, 0.3881]]}}, "values": {"formation_energy_eV_per_atom": 0.047, "energy_above_hull_meV_per_atom": 106, "cohesive_energy_eV_per_atom": 2.57, "band_gap_eV": 0.0, "states_at_fermi_level_per_eV_per_atom": 0.78, "unenhanced_sommerfeld_coefficient_mJ_per_K2_per_mol_of_atoms": 1.85, "density_g_per_cm3": 2.45, "volume_Å3_per_atom": 33.59, "magnetic_order": "none", "dimensions_of_bonding": 3, "is_polar": false, "nearest_neighbours_Å": {"Ni–Ni": 2.3, "Ca–Ni": 2.86, "Sr–Ca": 3.55}, "neighbours": {"Sr1": "8 Ca (4 at 3.55 and 4 at 3.77 Å)", "Sr2": "12 Ca (4 at 3.79, 4 at 3.97 and 4 at 4.06 Å) [distorted icosahedron]", "Ca1": "2 Ni at 2.86 and 3.33 Å, 4 Ca (2 at 3.45 and 2 at 3.66 Å) and 2 Sr at 3.55 and 3.97 Å", "Ca2": "2 Ni at 3.02 Å (45° apart), 8 Ca at 3.66 to 4.05 Å and 2 Sr at 3.77 and 4.06 Å [1 more Ni at 4.01 Å]", "Ca3": "3 Ni (1 at 2.95 and 2 at 2.98 Å), 6 Ca at 3.45 to 3.92 Å and 1 Sr at 3.79 Å", "Ni1": "1 Ni at 2.30 Å and 8 Ca (2 at 2.95, 4 at 3.02 and 2 at 3.33 Å)", "Ni2": "1 Ni at 2.31 Å and 6 Ca (2 at 2.86 and 4 at 2.98 Å)"}, "lowest_mixture_of_other_formulas": [{"formula": "Ca3Ni2", "space_group": "C2/m", "share_of_atoms": 0.556, "formation_energy_eV_per_atom": -0.102, "structure_is_from": "our own calculations"}, {"formula": "Ca", "share_of_atoms": 0.278}, {"formula": "Sr2Ca", "space_group": "P-3m1", "share_of_atoms": 0.167, "formation_energy_eV_per_atom": -0.01, "structure_is_from": "our own calculations"}], "energy_above_that_mixture_meV_per_atom": 106}, "notes_on_the_results": {"notes": ["The formation energy is relative to fcc Sr (ferromagnetic in r²SCAN, unlike the real metal; the moments lower that metal by about 8 meV per Sr atom), fcc Ca and ferromagnetic fcc Ni.", "No lower state came from starting with parallel or opposed spins."]}, "run_times": {"relaxation_and_ground_state": ["The learned potential PET-OMat, first guess at the structure, which DFT may not use (18 atoms): 8 s on 4 vCPUs (AMD EPYC).", "r²SCAN single point, 3 runs (18 atoms): from 35 s (72 k-points, light settings) to 2.4 min (3×3×3 k-mesh, spin-polarised) on 4 vCPUs (Intel Xeon), summing to 3.6 min.", "r²SCAN single point, 9 runs: from 20 s (18 atoms, 72 k-points, spin-polarised, light settings) to 2.9 min (36 atoms, 32 k-points, spin-polarised, light settings) on 16 vCPUs (Intel Xeon), summing to 11 min.", "r²SCAN relaxation (18 atoms, 72 k-points, 6 steps): 33 s on 16 vCPUs (Intel Xeon).", "r²SCAN single point with band energies (18 atoms, 72 k-points, bands at 92 k-points): 46 s on 16 vCPUs (Intel Xeon).", "Together these used 3.6 vCPU-hours."]}}